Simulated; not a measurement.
{"formula": "Cs2HgSn3S8", "space_group": "P2_12_12_1", "property": "relaxed structure and ground state", "method": {"name": "r²SCAN", "program": "dft", "spin_orbit_shift_from": {"band gap": "r²SCAN+SOC", "formation energy": "r²SCAN+SOC"}, "in_general": "The crystal is relaxed with density functional theory in a plane-wave PAW code, using r²SCAN, a meta-GGA functional, with spin. DFT starts from a learned potential's guess (PET-MAD or PET-OMat) where that lies near the starting structure, and from the starting structure too where the guess goes far. A few collinear magnetic orders are tried wherever a moment survives, and the relaxation keeps the starting symmetry unless such an order lowers it. All this is at 0 K, for perfectly ordered crystals, without zero-point energy, spin–orbit coupling, a Hubbard U or long-range dispersion forces."}, "values": {"volume_Å3_per_atom": 32.1, "density_g_per_cm3": 3.99, "formation_energy_eV_per_atom": -0.745, "cohesive_energy_eV_per_atom": 3.26, "band_gap_eV": 2.16, "least_direct_gap_eV": 2.16, "formation_energy_with_spin_orbit_eV_per_atom": -0.745, "band_gap_with_spin_orbit_eV": 2.15, "magnetic_order": "none"}, "structure": {"cell": {"a": 7.783, "b": 12.757, "c": 18.103}, "sites": [["Cs", "4a", 0.2356, 0.1929, 0.1593], ["Cs", "4a", 0.2453, 0.1374, 0.5542], ["Hg", "4a", 0.0298, 0.9973, 0.3502], ["Sn", "4a", 0.0183, 0.4785, 0.6521], ["Sn", "4a", 0.231, 0.432, 0.9842], ["Sn", "4a", 0.2325, 0.4531, 0.3205], ["S", "4a", -0.0015, 0.0946, 0.7396], ["S", "4a", 0.0077, 0.6075, 0.5511], ["S", "4a", 0.0229, 0.8872, 0.2303], ["S", "4a", 0.0302, 0.8764, 0.4635], ["S", "4a", 0.2263, 0.8688, 0.8536], ["S", "4a", 0.2298, 0.6232, 0.1568], ["S", "4a", 0.2375, 0.6161, 0.9469], ["S", "4a", 0.2372, 0.6366, 0.3593]], "relaxed_in": "r²SCAN", "starting_structure": "a measured one from the Crystallography Open Database", "before_relaxation": {"space_group": "P2_12_12_1", "cell": {"a": 7.667, "b": 12.341, "c": 17.901}, "sites": [["Cs", "4a", 0.2379, 0.1837, 0.1593], ["Cs", "4a", 0.2458, 0.1368, 0.5541], ["Hg", "4a", 0.0301, 0.9951, 0.3503], ["Sn", "4a", 0.0148, 0.4811, 0.6516], ["Sn", "4a", 0.231, 0.4269, 0.9842], ["Sn", "4a", 0.2344, 0.4534, 0.3196], ["S", "4a", 0.0041, 0.0988, 0.7388], ["S", "4a", 0.0041, 0.6121, 0.5509], ["S", "4a", 0.0246, 0.8854, 0.2294], ["S", "4a", 0.0326, 0.871, 0.4628], ["S", "4a", 0.2288, 0.8666, 0.854], ["S", "4a", 0.231, 0.6222, 0.1593], ["S", "4a", 0.2383, 0.6161, 0.9473], ["S", "4a", 0.2402, 0.6425, 0.3586]]}}, "measured": ["Measured at an unlisted temperature: a = 7.667 Å, b = 12.341 Å and c = 17.901 Å (Morris et al., Chemistry of Materials, 2013; COD 4001814). The relaxed volume is 6.1% larger. In the measured cell, the relaxed fractional coordinates put every atom within 0.12 Å of its measured place. One Cs atom's nearest Cs in the measured crystal lies at 4.38 Å, and in the relaxed one those two lie 4.63 Å apart. Either the calculation or the measurement may be at fault, since published coordinates are often much less sure than the cell."], "notes_on_the_results": {"notes": ["Relaxed Cs₂HgSn₃S₈: space group P2_12_12_1, 56 atoms in the primitive cell, 32.10 Å³ per atom, 3.99 g/cm³", "Neighbours: Cs1 has 8 S at 3.62 to 4.18 Å [3 more S at 4.39 to 4.45 Å]. Cs2 has 9 S at 3.58 to 4.19 Å [1 more S at 5.00 Å]. Hg has 4 S at 2.55 to 2.59 Å [HgS₄ tetrahedron, angles 100 to 114°]. Sn1, Sn2 and Sn3 have 4 S at 2.35 to 2.46 Å [SnS₄, with angles of 94 to 118°]. S1, S2 and S8 have 2 Sn at 2.42 to 2.46 Å (86 to 102° apart) and 2 Cs at 3.76 to 4.19 Å. S3 and S5 have 1 Sn at 2.35 to 2.36 Å, 1 Hg at 2.55 to 2.59 Å (Sn–S–Hg 99 to 102°) and 2 Cs at 3.62 to 3.77 Å. S4 has 1 Sn at 2.35 Å, 1 Hg at 2.57 Å (Sn–S–Hg 98°) and 3 Cs (1 at 3.84, 1 at 4.07 and 1 at 4.08 Å). S6 has 1 Sn at 2.35 Å, 1 Hg at 2.58 Å (Sn–S–Hg 108°) and 1 Cs at 3.58 Å. S7 has 2 Sn at 2.45 and 2.46 Å (85° apart) and 3 Cs (1 at 3.70, 1 at 3.77 and 1 at 4.03 Å). The shortest Sn–Sn distance is 3.32 Å and Hg–Sn 3.71 Å.", "Formation energy: −0.745 eV per atom, from bcc Cs (space group Im-3m), solid Hg (space group R-3m), grey Sn (space group Fd-3m) and orthorhombic S₈ (space group Fddd).", "Magnetism: no moments survive from a start with parallel spins.", "Band gap (r²SCAN): 2.16 eV, direct, at Γ.", "Band gap in r²SCAN, with spin–orbit coupling: 2.15 eV, against 2.16 eV without it. With it the gap is direct, or nearly so.", "In r²SCAN the coupling hardly changes the formation energy."]}, "run_times": {"this_calculation": ["The learned potential PET-MAD, first guess at the structure, which DFT may not use (56 atoms): 11 s on 4 vCPUs (Intel Xeon).", "r²SCAN single point, 2 runs (56 atoms): 32 s (6 k-points, spin-polarised) and 37 s (24 k-points) on 16 vCPUs (AMD EPYC).", "r²SCAN single point (56 atoms, 4 k-points): 35 s on 4 vCPUs (AMD EPYC).", "r²SCAN relaxation (56 atoms, 6 k-points, 7 steps): 66 s on 16 vCPUs (Intel Xeon).", "r²SCAN single point with band energies, 3 runs (56 atoms, 6 k-points): from 43 s (bands at 15 k-points) to 57 s (bands at 27 k-points) on 16 vCPUs, summing to 2.4 min.", "r²SCAN+SOC single point with band energies (56 atoms, 4 k-points, bands at 13 k-points): 4.1 min on 16 vCPUs (Intel Xeon).", "Together these used 2.4 vCPU-hours."]}}